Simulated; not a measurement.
{"formula": "Co2Fe3Sn(PO4)6", "space_group": "P1", "property": "electric field gradients and quadrupole couplings", "method": {"name": "r²SCAN+U (U = 2.3 eV on Co and 2.5 eV on Fe)", "program": "dft", "known_error": "In our tests on 74 crystals, none a known magnet or with a U, 83 quadrupole couplings lay typically 10% from the measured ones, but small ones can be far off, and in four salts with nearly degenerate d orbitals Fe's Mössbauer splittings were mostly 1.6 to 3 times too large."}, "notes": ["The gradients are for atoms at rest. Vzz is the tensor's principal value of largest size. A coupling is the size of eQVzz/h, for the isotope's tabulated quadrupole moment Q (Stone, IAEA, INDC(NDS)-0833, 2021). A site's number counts its element's sites in the structure's order.", "Spin–orbit coupling is left out, which can move the gradients at and beside Sn. In our tests it moved some heavy elements' by next to nothing, and Bi's in Bi₂Se₃ by over half.", "The gradients are those of the magnetic state, whose order, uneven filling of the orbitals or slight distortion can give a site a gradient or an asymmetry that the structure's symmetry forbids. Where it makes a site's atoms differ, the largest is given. An NQR line leaves out the hyperfine field of that order, which would split it.", "The remaining notes are on the crystal's structure and ground state.", "r²SCAN+U can choose the wrong magnetic order, or give one to a crystal that really has none.", "With a U, an order of the d orbitals can distort a crystal far more than it really does."], "caution": "Some of these results are doubtful; see the notes after them.", "values": {"sites": {"Co1": {"Vzz_1e21_V_per_m2": -12.9, "asymmetry": 0.21, "Vzz_axis": "at 41° to its shortest bond (to O)", "isotope": "59Co", "quadrupole_coupling_size_MHz": 131, "highest_NQR_line_MHz": 28.0}, "Co2": {"Vzz_1e21_V_per_m2": -7.91, "asymmetry": 0.84, "Vzz_axis": "at 61° to its shortest bond (to O)", "isotope": "59Co", "quadrupole_coupling_size_MHz": 80.4, "highest_NQR_line_MHz": 15.9}, "Fe1": {"Vzz_1e21_V_per_m2": 1.49, "asymmetry": 0.17}, "Fe2": {"Vzz_1e21_V_per_m2": 1.82, "asymmetry": 0.28}, "Fe3": {"Vzz_1e21_V_per_m2": 0.74, "asymmetry": 0.41}, "Sn": {"Vzz_1e21_V_per_m2": 1.57, "asymmetry": 0.67}, "P1": {"Vzz_1e21_V_per_m2": 1.55, "asymmetry": 0.57}, "P2": {"Vzz_1e21_V_per_m2": 2.01, "asymmetry": 0.42}, "P3": {"Vzz_1e21_V_per_m2": 1.54, "asymmetry": 0.39}, "P4": {"Vzz_1e21_V_per_m2": 1.94, "asymmetry": 0.28}, "P5": {"Vzz_1e21_V_per_m2": 1.6, "asymmetry": 0.57}, "P6": {"Vzz_1e21_V_per_m2": 2.04, "asymmetry": 0.41}, "O1": {"Vzz_1e21_V_per_m2": 10.3, "asymmetry": 0.1, "isotope": "17O", "quadrupole_coupling_size_MHz": 6.4, "highest_NQR_line_MHz": 1.92}, "O2": {"Vzz_1e21_V_per_m2": 9.14, "asymmetry": 0.76, "isotope": "17O", "quadrupole_coupling_size_MHz": 5.66, "highest_NQR_line_MHz": 1.56}, "O3": {"Vzz_1e21_V_per_m2": 9.08, "asymmetry": 0.99, "isotope": "17O", "quadrupole_coupling_size_MHz": 5.62, "highest_NQR_line_MHz": 1.49}, "O4": {"Vzz_1e21_V_per_m2": 9.94, "asymmetry": 0.12, "isotope": "17O", "quadrupole_coupling_size_MHz": 6.15, "highest_NQR_line_MHz": 1.84}, "O5": {"Vzz_1e21_V_per_m2": 10.2, "asymmetry": 0.15, "isotope": "17O", "quadrupole_coupling_size_MHz": 6.34, "highest_NQR_line_MHz": 1.9}, "O6": {"Vzz_1e21_V_per_m2": 9.54, "asymmetry": 0.59, "isotope": "17O", "quadrupole_coupling_size_MHz": 5.91, "highest_NQR_line_MHz": 1.67}, "O7": {"Vzz_1e21_V_per_m2": 8.74, "asymmetry": 0.58, "isotope": "17O", "quadrupole_coupling_size_MHz": 5.41, "highest_NQR_line_MHz": 1.53}, "O8": {"Vzz_1e21_V_per_m2": 9.94, "asymmetry": 0.15, "isotope": "17O", "quadrupole_coupling_size_MHz": 6.15, "highest_NQR_line_MHz": 1.84}, "O9": {"Vzz_1e21_V_per_m2": 10.2, "asymmetry": 0.14, "isotope": "17O", "quadrupole_coupling_size_MHz": 6.34, "highest_NQR_line_MHz": 1.89}, "O10": {"Vzz_1e21_V_per_m2": 10.1, "asymmetry": 0.92, "isotope": "17O", "quadrupole_coupling_size_MHz": 6.23, "highest_NQR_line_MHz": 1.67}, "O11": {"Vzz_1e21_V_per_m2": 9.24, "asymmetry": 0.45, "isotope": "17O", "quadrupole_coupling_size_MHz": 5.72, "highest_NQR_line_MHz": 1.66}, "O12": {"Vzz_1e21_V_per_m2": 12.4, "asymmetry": 0.18, "isotope": "17O", "quadrupole_coupling_size_MHz": 7.69, "highest_NQR_line_MHz": 2.29}, "O13": {"Vzz_1e21_V_per_m2": 10.0, "asymmetry": 0.15, "isotope": "17O", "quadrupole_coupling_size_MHz": 6.2, "highest_NQR_line_MHz": 1.85}, "O14": {"Vzz_1e21_V_per_m2": 9.99, "asymmetry": 0.88, "isotope": "17O", "quadrupole_coupling_size_MHz": 6.18, "highest_NQR_line_MHz": 1.67}, "O15": {"Vzz_1e21_V_per_m2": 9.59, "asymmetry": 0.6, "isotope": "17O", "quadrupole_coupling_size_MHz": 5.94, "highest_NQR_line_MHz": 1.68}, "O16": {"Vzz_1e21_V_per_m2": 10.2, "asymmetry": 0.14, "isotope": "17O", "quadrupole_coupling_size_MHz": 6.34, "highest_NQR_line_MHz": 1.9}, "O17": {"Vzz_1e21_V_per_m2": 12.5, "asymmetry": 0.2, "isotope": "17O", "quadrupole_coupling_size_MHz": 7.71, "highest_NQR_line_MHz": 2.29}, "O18": {"Vzz_1e21_V_per_m2": 9.14, "asymmetry": 0.72, "isotope": "17O", "quadrupole_coupling_size_MHz": 5.66, "highest_NQR_line_MHz": 1.57}, "O19": {"Vzz_1e21_V_per_m2": 9.98, "asymmetry": 0.92, "isotope": "17O", "quadrupole_coupling_size_MHz": 6.18, "highest_NQR_line_MHz": 1.66}, "O20": {"Vzz_1e21_V_per_m2": 10.4, "asymmetry": 0.1, "isotope": "17O", "quadrupole_coupling_size_MHz": 6.43, "highest_NQR_line_MHz": 1.92}, "O21": {"Vzz_1e21_V_per_m2": 12.3, "asymmetry": 0.21, "isotope": "17O", "quadrupole_coupling_size_MHz": 7.62, "highest_NQR_line_MHz": 2.27}, "O22": {"Vzz_1e21_V_per_m2": 9.0, "asymmetry": 0.93, "isotope": "17O", "quadrupole_coupling_size_MHz": 5.57, "highest_NQR_line_MHz": 1.49}, "O23": {"Vzz_1e21_V_per_m2": 9.2, "asymmetry": 0.8, "isotope": "17O", "quadrupole_coupling_size_MHz": 5.7, "highest_NQR_line_MHz": 1.56}, "O24": {"Vzz_1e21_V_per_m2": 10.5, "asymmetry": 0.07, "isotope": "17O", "quadrupole_coupling_size_MHz": 6.51, "highest_NQR_line_MHz": 1.95}}}, "structure": {"cell": {"a": 8.433, "b": 8.455, "c": 8.469, "alpha": 61.03, "beta": 61.09, "gamma": 61.21}, "sites": [["Co", "1a", 0, 0, 0], ["Co", "1a", 0.4946, 0.4952, 0.4966], ["Fe", "1a", 0.1445, 0.147, 0.1449], ["Fe", "1a", 0.353, 0.3553, 0.354], ["Fe", "1a", 0.8541, 0.8558, 0.8533], ["Sn", "1a", 0.6424, 0.6426, 0.6405], ["P", "1a", 0.0466, 0.4504, 0.7514], ["P", "1a", 0.2453, 0.957, 0.546], ["P", "1a", 0.449, 0.7521, 0.0464], ["P", "1a", 0.5467, 0.2464, 0.9568], ["P", "1a", 0.7508, 0.0502, 0.4494], ["P", "1a", 0.9569, 0.5486, 0.2448], ["O", "1a", 0.0004, 0.3933, 0.1751], ["O", "1a", 0.0609, 0.2518, 0.9092], ["O", "1a", 0.089, 0.941, 0.7455], ["O", "1a", 0.1075, 0.5087, 0.3193], ["O", "1a", 0.1761, 0.9976, 0.3913], ["O", "1a", 0.2426, 0.439, 0.592], ["O", "1a", 0.2488, 0.9076, 0.0612], ["O", "1a", 0.319, 0.1093, 0.5035], ["O", "1a", 0.3939, 0.173, 0.998], ["O", "1a", 0.4037, 0.7555, 0.5598], ["O", "1a", 0.4373, 0.5935, 0.2418], ["O", "1a", 0.4867, 0.6831, 0.8914], ["O", "1a", 0.5011, 0.3211, 0.1088], ["O", "1a", 0.5584, 0.405, 0.7557], ["O", "1a", 0.5916, 0.2458, 0.4351], ["O", "1a", 0.6052, 0.8249, 0.9974], ["O", "1a", 0.6826, 0.8942, 0.4854], ["O", "1a", 0.7477, 0.0928, 0.94], ["O", "1a", 0.7548, 0.5604, 0.4033], ["O", "1a", 0.8182, 0.003, 0.608], ["O", "1a", 0.8925, 0.4825, 0.6829], ["O", "1a", 0.9093, 0.063, 0.2513], ["O", "1a", 0.9401, 0.7485, 0.0889], ["O", "1a", 0.9948, 0.6102, 0.819]], "relaxed_in": "r²SCAN+U (U = 2.3 eV on Co and 2.5 eV on Fe)", "starting_structure": "a calculated one from the Alexandria database"}, "ground_state": {"method": "r²SCAN+U", "program": "dft", "energy_above_hull_meV_per_atom": 46, "magnetic_order": "ferrimagnetic", "kind_of_order_is_decided_in_this_method": false}, "notes_on_the_results": {"notes": ["By Löwdin's projections, Co1's d orbitals hold 6.99 electrons, and dxy + dx²−y² − (dxz + dyz)/2 − dz² is −0.31, with z along the axis of Vzz; Co2's d orbitals hold 7.15 electrons, and dxy + dx²−y² − (dxz + dyz)/2 − dz² is −0.25, with z along the axis of Vzz. These counts move charge from anions to cations, so they compare only between sites with like neighbours, and to about 0.03 electron. A positive imbalance makes Vzz more positive, but uneven p orbitals, which aren't counted, often outweigh it.", "At Fe1, Fe2, Fe3, Sn, P1, P2, P3, P4, P5, P6, O1, O2, O3, O4, O5, O6, O7, O8, O9, O10, O11, O12, O13, O14, O15, O16, O17, O18, O19, O20, O21, O22, O23 and O24, a coarser mesh of k-points may change the gradient by up to a quarter, or by 0.04 × 10²¹ V/m² where it is small.", "Where the asymmetry is near 1, Vzz's sign and axis say little.", "The remaining notes are on the crystal's structure and ground state.", "The crystal's structure is within 0.1 Å of space group R3.", "The crystal's relaxation began in space group R3 with 36 atoms in the primitive cell, and didn't keep that symmetry.", "The magnetic order is undecided, since the lowest states are too close to rank with confidence.", "The electrons with a U may settle in several states, and this is the lowest that a search found in this cell.", "The ground state's Fermi level lies about 0.1 eV below a gap of about 2.4 eV, with 1 hole between them for every 36 atoms. A functional without exact exchange, or a high symmetry, can spread out a carrier that the real crystal traps.", "The crystal comes out as a metal with its U, which suits insulators: a U favours moments, and an order of charges or orbitals that would open a gap can be missed."]}, "run_times": {"this_property": ["r²SCAN+U single point with electric field gradients, 2 runs (36 atoms, spin-polarised): 6.0 min (5×5×5 k-mesh) and 13 min (6×6×6 k-mesh) on 16 vCPUs.", "r²SCAN+U single point (36 atoms, 6×6×6 k-mesh, spin-polarised): 10 min on 16 vCPUs (AMD EPYC).", "Together these used 7.8 vCPU-hours."]}}